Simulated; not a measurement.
{"formula": "Hf(SeO3)2", "space_group": "P2_1/c", "property": "band gap under pressure", "method": {"name": "r²SCAN, from cells of slightly less and more volume with the shape and atoms relaxed, at 0 K", "program": "dft", "known_error": "In our tests of r²SCAN on nine mostly stiff crystals without moments, the gap's dE/d ln V was on average 1.0 eV from the measured one and its dE/dP 7 meV per GPa, though a soft crystal's error per GPa can be many times that."}, "notes": ["The slopes leave out spin–orbit coupling, which can change them.", "The remaining notes are on the crystal's structure and ground state.", "The gap in r²SCAN is typically 20 to 30% too narrow, by our tests."], "values": {"gap_slope_with_pressure_meV_per_GPa": -88.8, "gap_slope_with_log_volume_eV": 2.74, "least_direct_gap_slope_with_log_volume_eV": 2.74, "hydrostatic_bulk_modulus_GPa": 30.8}, "structure": {"cell": {"a": 4.967, "b": 8.664, "c": 7.013, "beta": 110.53}, "sites": [["Hf", "2a", 0, 0, 0], ["Se", "4e", 0.351, 0.1337, 0.6651], ["O", "4e", 0.106, 0.0431, 0.7436], ["O", "4e", 0.241, 0.1802, 0.16], ["O", "4e", 0.3576, 0.6428, 0.6167]], "relaxed_in": "r²SCAN", "starting_structure": "a guess, made by putting other elements into another crystal's structure, and relaxing or resizing it with learned potentials"}, "ground_state": {"method": "r²SCAN", "program": "dft", "energy_above_hull_meV_per_atom": 0, "band_gap_eV": 4.66, "band_gap_with_spin_orbit_eV": 4.64, "magnetic_order": "none"}, "notes_on_the_results": {"notes": ["With 2% less and more volume (steps of 0.02 in ln V), and the shape and atoms relaxed, the pressure changes by +0.69 and −0.55 GPa, which is a bulk modulus of 30.8 GPa. Each 1% of volume changes a by 0.32%, b by 0.20% and c by 0.70%, and the angles too.", "The r²SCAN gap changes by −61 meV when squeezed and by +48 meV when stretched, so dE/d ln V is 2.74 eV and dE/dP is −88.8 meV per GPa.", "The gap stays direct, so the least direct gap has nearly the same slope."]}, "run_times": {"this_property": ["r²SCAN relaxation in a fixed cell, 9 runs (18 atoms, 144 k-points): from 17 s (3 steps) to 31 s (6 steps) on 16 vCPUs (AMD EPYC), summing to 3.6 min.", "r²SCAN single point with band energies, 3 runs (18 atoms, 40 k-points, bands at 62 k-points): 8 to 9 s each on 16 vCPUs (AMD EPYC), summing to 26 s.", "Together these used 65 vCPU-minutes."]}}